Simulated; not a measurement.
{"series": "Wet etching by H₂O₂, as an oxidant, with 3 further water molecules: Si–SiH₃, with SiH₃ or OSiH₃ on the centre", "what_changes": "the number of OSiH₃ groups on the centre", "about": "These values are gathered from the members' own records, and the series may have further members that aren't given here. A pair of members is compared in the methods that have both. The methods disagree on it if two put it in opposite orders, each by more than any stated margin, and it's otherwise too close to tell if one is within that margin. Signs are counted likewise. A percentage is null where the mean size is within the margin. Agreement between methods doesn't show that they're right.", "quantities": [{"quantity": "the free-energy barrier at 25 °C, in kJ/mol, as the largest rise from the separate reactants, their complex or an intermediate", "methods_and_checks": ["Each cluster is a free molecule, whose name gives the bond that breaks after a dash, or as atoms 1 and 2 of its SMILES, and one step's rate isn't a film's etch rate. The functionals' values are def2-TZVPD single points by PySCF 2.15.1, in SMD water unless another continuum is named, on B3LYP-D4's structures, which a learned potential proposed, and with B3LYP-D4's vibrations. Any CCSD(T) is Psi4 1.11's DLPNO, with MP2's correction to the basis limit and ωB97M-V's solvation. The separate reactants are the cluster alone, and the etchant with its waters, each at 1 mol/L but for water, which is pure. Every method's barrier is along the path whose top is the lowest found by ωB97M-V, though it may start from a minimum beside that path, and every method's highest free energy is on that same path, which needn't be the lowest by the other methods. These calculations missed their check against measurements. ωB97M-V's barriers are 13 kJ/mol (17%) off on average for molecules in water, and order 49 of 53 clearly different pairs rightly, but its differences are about as far off as the measured ones are large. Against films' etch rates it's 27 kJ/mol (30%) off for Si, Ge and their compounds, and 44 (54%) too low for metals' oxides. It orders only 24 of 35 clear pairs of films rightly, and wrongly makes nitride faster than silica in dilute HF, and Ge slower than Si in H₂O₂.", "In our oxidations by peroxides, ωB97M-V is on average 14 kJ/mol (about 12% of the barrier) above CCSD(T) at 100 highest saddles whose O–O is over 1.7 Å, by up to 49, but on average level with it at 292 shorter ones. So a barrier with a long O–O is probably too high, and its choice between two mechanisms with unlike O–O lengths is unreliable.", "The products' complex is the lowest oxidised form that was found, which may lie further steps beyond the last saddle."], "members": [{"member": "Si(SiH₃)₃–SiH₃", "note": "Oxidation in several steps.", "ωB97M-V": 128.5, "PBE0-D3(BJ)": 115.2, "r²SCAN-D4": 87.5, "LC-ωPBE-D3(BJ)": 148.1, "ωB97M-V in C-PCM": 140.7}, {"member": "Si(OSiH₃)(SiH₃)₂–SiH₃", "note": "Oxidation in several steps.", "ωB97M-V": 109.9, "PBE0-D3(BJ)": 93.7, "r²SCAN-D4": 72.2, "LC-ωPBE-D3(BJ)": 128.0, "ωB97M-V in C-PCM": 120.8}, {"member": "Si(OSiH₃)₂(SiH₃)–SiH₃", "note": "Oxidation in several steps.", "ωB97M-V": 102.3, "PBE0-D3(BJ)": 87.9, "r²SCAN-D4": 59.3, "LC-ωPBE-D3(BJ)": 118.7, "ωB97M-V in C-PCM": 113.1}, {"member": "Si(OSiH₃)₃–SiH₃", "note": "Oxidation in one step.", "ωB97M-V": 114.8, "PBE0-D3(BJ)": 98.5, "r²SCAN-D4": 58.2, "LC-ωPBE-D3(BJ)": 134.7, "ωB97M-V in C-PCM": 122.7}], "agreement": {"margin": 4.0, "all methods": {"on_each_member's_sign": {"agree": 4, "disagree": 0}, "on_each_pair's_order": {"agree": 4, "disagree": 1, "too_close_to_tell": 1}}, "PBE0-D3(BJ) against ωB97M-V": {"on_each_member's_sign": {"agree": 4, "disagree": 0}, "on_each_pair's_order": {"agree": 6, "disagree": 0}, "mean_difference": -15.0, "mean_absolute_difference_as_percent_of_the_mean_size": 13.2, "mean_absolute_difference_in_changes_between_members_as_percent_of_their_mean_size": 12.9}, "r²SCAN-D4 against ωB97M-V": {"on_each_member's_sign": {"agree": 4, "disagree": 0}, "on_each_pair's_order": {"agree": 4, "disagree": 1, "too_close_to_tell": 1}, "mean_difference": -44.6, "mean_absolute_difference_as_percent_of_the_mean_size": 39.1, "mean_absolute_difference_in_changes_between_members_as_percent_of_their_mean_size": 70.3}, "LC-ωPBE-D3(BJ) against ωB97M-V": {"on_each_member's_sign": {"agree": 4, "disagree": 0}, "on_each_pair's_order": {"agree": 6, "disagree": 0}, "mean_difference": 18.5, "mean_absolute_difference_as_percent_of_the_mean_size": 16.2, "mean_absolute_difference_in_changes_between_members_as_percent_of_their_mean_size": 14.4}, "ωB97M-V in C-PCM against ωB97M-V": {"on_each_member's_sign": {"agree": 4, "disagree": 0}, "on_each_pair's_order": {"agree": 5, "disagree": 0, "too_close_to_tell": 1}, "mean_difference": 10.4, "mean_absolute_difference_as_percent_of_the_mean_size": 9.2, "mean_absolute_difference_in_changes_between_members_as_percent_of_their_mean_size": 15.6}}}, {"quantity": "the path's highest free energy above the separate reactants at 25 °C, in kJ/mol", "methods_and_checks": ["Each cluster is a free molecule, whose name gives the bond that breaks after a dash, or as atoms 1 and 2 of its SMILES, and one step's rate isn't a film's etch rate. The functionals' values are def2-TZVPD single points by PySCF 2.15.1, in SMD water unless another continuum is named, on B3LYP-D4's structures, which a learned potential proposed, and with B3LYP-D4's vibrations. Any CCSD(T) is Psi4 1.11's DLPNO, with MP2's correction to the basis limit and ωB97M-V's solvation. The separate reactants are the cluster alone, and the etchant with its waters, each at 1 mol/L but for water, which is pure. Every method's barrier is along the path whose top is the lowest found by ωB97M-V, though it may start from a minimum beside that path, and every method's highest free energy is on that same path, which needn't be the lowest by the other methods. These calculations missed their check against measurements. ωB97M-V's barriers are 13 kJ/mol (17%) off on average for molecules in water, and order 49 of 53 clearly different pairs rightly, but its differences are about as far off as the measured ones are large. Against films' etch rates it's 27 kJ/mol (30%) off for Si, Ge and their compounds, and 44 (54%) too low for metals' oxides. It orders only 24 of 35 clear pairs of films rightly, and wrongly makes nitride faster than silica in dilute HF, and Ge slower than Si in H₂O₂.", "In our oxidations by peroxides, ωB97M-V is on average 14 kJ/mol (about 12% of the barrier) above CCSD(T) at 100 highest saddles whose O–O is over 1.7 Å, by up to 49, but on average level with it at 292 shorter ones. So a barrier with a long O–O is probably too high, and its choice between two mechanisms with unlike O–O lengths is unreliable.", "The products' complex is the lowest oxidised form that was found, which may lie further steps beyond the last saddle."], "members": [{"member": "Si(SiH₃)₃–SiH₃", "ωB97M-V": 128.5, "PBE0-D3(BJ)": 115.2, "r²SCAN-D4": 87.5, "LC-ωPBE-D3(BJ)": 148.1, "ωB97M-V in C-PCM": 140.7}, {"member": "Si(OSiH₃)(SiH₃)₂–SiH₃", "ωB97M-V": 109.9, "PBE0-D3(BJ)": 93.7, "r²SCAN-D4": 72.2, "LC-ωPBE-D3(BJ)": 128.0, "ωB97M-V in C-PCM": 120.8}, {"member": "Si(OSiH₃)₂(SiH₃)–SiH₃", "ωB97M-V": 102.3, "PBE0-D3(BJ)": 87.9, "r²SCAN-D4": 59.3, "LC-ωPBE-D3(BJ)": 118.7, "ωB97M-V in C-PCM": 113.1}, {"member": "Si(OSiH₃)₃–SiH₃", "ωB97M-V": 114.8, "PBE0-D3(BJ)": 98.5, "r²SCAN-D4": 58.2, "LC-ωPBE-D3(BJ)": 134.7, "ωB97M-V in C-PCM": 122.7}], "agreement": {"margin": 4.0, "all methods": {"on_each_member's_sign": {"agree": 4, "disagree": 0}, "on_each_pair's_order": {"agree": 4, "disagree": 1, "too_close_to_tell": 1}}, "PBE0-D3(BJ) against ωB97M-V": {"on_each_member's_sign": {"agree": 4, "disagree": 0}, "on_each_pair's_order": {"agree": 6, "disagree": 0}, "mean_difference": -15.0, "mean_absolute_difference_as_percent_of_the_mean_size": 13.2, "mean_absolute_difference_in_changes_between_members_as_percent_of_their_mean_size": 12.9}, "r²SCAN-D4 against ωB97M-V": {"on_each_member's_sign": {"agree": 4, "disagree": 0}, "on_each_pair's_order": {"agree": 4, "disagree": 1, "too_close_to_tell": 1}, "mean_difference": -44.6, "mean_absolute_difference_as_percent_of_the_mean_size": 39.1, "mean_absolute_difference_in_changes_between_members_as_percent_of_their_mean_size": 70.3}, "LC-ωPBE-D3(BJ) against ωB97M-V": {"on_each_member's_sign": {"agree": 4, "disagree": 0}, "on_each_pair's_order": {"agree": 6, "disagree": 0}, "mean_difference": 18.5, "mean_absolute_difference_as_percent_of_the_mean_size": 16.2, "mean_absolute_difference_in_changes_between_members_as_percent_of_their_mean_size": 14.4}, "ωB97M-V in C-PCM against ωB97M-V": {"on_each_member's_sign": {"agree": 4, "disagree": 0}, "on_each_pair's_order": {"agree": 5, "disagree": 0, "too_close_to_tell": 1}, "mean_difference": 10.4, "mean_absolute_difference_as_percent_of_the_mean_size": 9.2, "mean_absolute_difference_in_changes_between_members_as_percent_of_their_mean_size": 15.6}}}, {"quantity": "the free energy of the whole reaction with the neutral reagent, between separate molecules with no explicit water at 25 °C, in kJ/mol", "methods_and_checks": ["Each cluster is a free molecule, whose name gives the bond that breaks after a dash, or as atoms 1 and 2 of its SMILES, and one step's rate isn't a film's etch rate. The functionals' values are def2-TZVPD single points by PySCF 2.15.1, in SMD water unless another continuum is named, on B3LYP-D4's structures, which a learned potential proposed, and with B3LYP-D4's vibrations. Any CCSD(T) is Psi4 1.11's DLPNO, with MP2's correction to the basis limit and ωB97M-V's solvation. The separate reactants are the cluster alone, and the etchant with its waters, each at 1 mol/L but for water, which is pure.", "Against eight measured equilibria, ωB97M-V's net reactions are 28 kJ/mol (109%) too favourable for the four in which HF replaces a borate's OH, and 6 (47%) off on average for the rest."], "members": [{"member": "Si(SiH₃)₃–SiH₃", "ωB97M-V": -464.9, "PBE0-D3(BJ)": -438.6, "r²SCAN-D4": -451.6, "LC-ωPBE-D3(BJ)": -453.8, "CCSD(T)": -471.8, "ωB97M-V in C-PCM": -466.9}, {"member": "Si(OSiH₃)(SiH₃)₂–SiH₃", "ωB97M-V": -517.2, "PBE0-D3(BJ)": -489.6, "r²SCAN-D4": -503.5, "LC-ωPBE-D3(BJ)": -505.7, "CCSD(T)": -525.7, "ωB97M-V in C-PCM": -519.4}, {"member": "Si(OSiH₃)₂(SiH₃)–SiH₃", "ωB97M-V": -549.4, "PBE0-D3(BJ)": -521.8, "r²SCAN-D4": -537.5, "LC-ωPBE-D3(BJ)": -537.9, "CCSD(T)": -558.3, "ωB97M-V in C-PCM": -550.9}, {"member": "Si(OSiH₃)₃–SiH₃", "ωB97M-V": -545.4, "PBE0-D3(BJ)": -519.8, "r²SCAN-D4": -536.3, "LC-ωPBE-D3(BJ)": -533.7, "CCSD(T)": -555.8, "ωB97M-V in C-PCM": -548.3}], "agreement": {"margin": 4.0, "all methods": {"on_each_member's_sign": {"agree": 4, "disagree": 0}, "on_each_pair's_order": {"agree": 5, "disagree": 0, "too_close_to_tell": 1}}, "PBE0-D3(BJ) against ωB97M-V": {"on_each_member's_sign": {"agree": 4, "disagree": 0}, "on_each_pair's_order": {"agree": 5, "disagree": 0, "too_close_to_tell": 1}, "mean_difference": 26.8, "mean_absolute_difference_as_percent_of_the_mean_size": 5.2, "mean_absolute_difference_in_changes_between_members_as_percent_of_their_mean_size": 2.6}, "r²SCAN-D4 against ωB97M-V": {"on_each_member's_sign": {"agree": 4, "disagree": 0}, "on_each_pair's_order": {"agree": 5, "disagree": 0, "too_close_to_tell": 1}, "mean_difference": 12.0, "mean_absolute_difference_as_percent_of_the_mean_size": 2.3, "mean_absolute_difference_in_changes_between_members_as_percent_of_their_mean_size": 5.4}, "LC-ωPBE-D3(BJ) against ωB97M-V": {"on_each_member's_sign": {"agree": 4, "disagree": 0}, "on_each_pair's_order": {"agree": 5, "disagree": 0, "too_close_to_tell": 1}, "mean_difference": 11.4, "mean_absolute_difference_as_percent_of_the_mean_size": 2.2, "mean_absolute_difference_in_changes_between_members_as_percent_of_their_mean_size": 0.6}, "CCSD(T) against ωB97M-V": {"on_each_member's_sign": {"agree": 4, "disagree": 0}, "on_each_pair's_order": {"agree": 5, "disagree": 0, "too_close_to_tell": 1}, "mean_difference": -8.67, "mean_absolute_difference_as_percent_of_the_mean_size": 1.7, "mean_absolute_difference_in_changes_between_members_as_percent_of_their_mean_size": 3.9}, "ωB97M-V in C-PCM against ωB97M-V": {"on_each_member's_sign": {"agree": 4, "disagree": 0}, "on_each_pair's_order": {"agree": 5, "disagree": 0, "too_close_to_tell": 1}, "mean_difference": -2.15, "mean_absolute_difference_as_percent_of_the_mean_size": 0.4, "mean_absolute_difference_in_changes_between_members_as_percent_of_their_mean_size": 1.6}}}]}